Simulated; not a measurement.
{"formula": "K2U2O7", "space_group": "P2_1/c", "property": "elastic stiffness", "method": {"name": "r²SCAN, from the stresses under strains of about 1% with the atoms relaxed, at 0 K", "program": "dft", "known_error": "In our tests of r²SCAN on semiconductors and insulators without moments, the bulk modulus was typically 6% from the measured one (167 crystals), and the shear modulus 4%, mostly too high (57)."}, "notes": ["The constants are the independent ones, in Voigt's notation, with x along a and y in the plane of a and b.", "The first three moduli are a polycrystal's, as Hill's means of Reuss's and Voigt's bounds, and they give the sound speeds and the Debye temperature. The hydrostatic bulk modulus is a single crystal's, in the limit of zero pressure. The minimum conductivity is Cahill's estimate of what vibrations alone would carry in the same solid fully disordered, at high temperature, and isn't the crystal's.", "An elastically stable crystal can still have unstable vibrations.", "The values leave out spin–orbit coupling.", "The remaining notes are on the crystal's structure and ground state.", "Where empty 5f levels set the gap, that in r²SCAN can be far narrower than a hybrid functional's, and we haven't tested it against measurement.", "With spin–orbit coupling a gap in r²SCAN is usually too narrow, so it needn't be nearer the real one than the gap without."], "caution": "The crystal's structure or ground state is in some doubt; see the notes after the results.", "values": {"bulk_modulus_GPa": 64.8, "shear_modulus_GPa": 36.5, "young_modulus_GPa": 92.2, "poisson_ratio": 0.26, "elastically_stable": true, "elastic_constants_GPa": {"C11": 76.5, "C12": 40.0, "C13": 31.1, "C22": 138, "C23": 61.2, "C33": 181, "C44": 33.5, "C55": 34.8, "C66": 39.9, "C15": -8.6, "C25": -23.9, "C35": -21.4, "C46": -11.6}, "density_g_per_cm3": 6.0, "hydrostatic_bulk_modulus_GPa": 56.3, "bulk_modulus_bounds_GPa": [56.3, 73.3], "shear_modulus_bounds_GPa": [33.8, 39.2], "universal_anisotropy_index": 1.1, "bulk_over_shear_modulus": 1.78, "young_moduli_along_x_y_z_GPa": [63.7, 98.3, 147], "linear_compressibilities_along_x_y_z_per_TPa": [10.5, 4.06, 3.23], "longitudinal_sound_speed_km_per_s": 4.35, "transverse_sound_speed_km_per_s": 2.47, "mean_sound_speed_km_per_s": 2.74, "debye_temperature_K": 319, "minimum_lattice_thermal_conductivity_W_per_m_K": 0.79}, "structure": {"cell": {"a": 7.02, "b": 8.006, "c": 6.972, "beta": 109.76}, "sites": [["K", "4e", 0.4941, 0.1191, 0.2287], ["U", "4e", 0.0064, 0.6228, 0.7776], ["O", "2a", 0, 0, 0], ["O", "4e", 0.0173, 0.6383, 0.1098], ["O", "4e", 0.2748, 0.1376, 0.8155], ["O", "4e", 0.2876, 0.6202, 0.8713]], "relaxed_in": "r²SCAN", "starting_structure": "a measured one from the Crystallography Open Database"}, "ground_state": {"method": "r²SCAN", "program": "dft", "energy_above_hull_meV_per_atom": 0, "magnetic_order": "none"}, "notes_on_the_results": {"notes": ["The remaining notes are on the crystal's structure and ground state.", "Its volume ends 5% larger than in the measured structure from which it began, which is beyond the usual error.", "The crystal's relaxation began in space group P2_1 with 22 atoms in the primitive cell, and ended within 0.03 Å of the higher symmetry of space group P2_1/c."]}, "run_times": {"this_property": ["r²SCAN relaxation in a fixed cell for the elastic constants, 9 runs (22 atoms, 48 k-points): from 16 s (1 step) to 37 s (5 steps) on 16 vCPUs (AMD EPYC), summing to 4.4 min."]}}